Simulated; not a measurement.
{"formula": "BaPt2P", "space_group": "I4_1/amd", "property": "surface energy and work function", "of": {"face": "(1 1 6)", "terminations": ["BaPtP, with Pt at 1.04 Å beneath it as cut", "Pt, with BaPtP at 1.04 Å beneath it as cut"]}, "method": {"name": "r²SCAN+rVV10 on a slab", "program": "dft", "known_error": "In our r²SCAN tests, work functions were 0.2 eV too low on average and up to 0.7 (37 faces of 16 crystals), and five elements' mean surface energies within 21% of measurement; compounds' are untested."}, "notes": ["The surface stress is rough: in our test on one face of a metal, it went from 0.8 to 1.9 N/m with the mesh and the thickness.", "The cut breaks 12.1 Ba–Pt (3.48 Å), 6.1 Pt–P (2.30 Å), 4.0 Ba–P (3.69 Å) and 2.0 Pt–Pt (2.61 Å) bonds per nm², for the two new faces together.", "The slab's two sides differ, so its energy and stress are their means, and any pair of numbers is in the order of the terminations.", "The slab is bare and stoichiometric. A learned potential (PET-OMat) chose its cut and starting positions, from which r²SCAN+rVV10 relaxed it, with its middle held. A reconstruction may have been missed, and no other thickness was tried.", "The values leave out spin–orbit coupling."], "caution": "Some of these results are doubtful; see the notes after them.", "values": {"mean_surface_energy_J_per_m2": 1.02, "work_function_eV": [3.11, 3.91], "mean_tensile_surface_stress_averaged_over_directions_N_per_m": 1.1, "outer_atoms_move_out_from_slab_middle_A": [{"Pt": -0.56, "Ba": -0.25, "P": -0.41}, {"Pt": -0.19}]}, "structure": {"origin_choice": 2, "cell": {"a": 5.219, "c": 15.178}, "sites": [["Ba", "4a", 0, 0.75, 0.125], ["Pt", "8d", 0, 0, 0.5], ["P", "4b", 0, 0.25, 0.375]], "relaxed_in": "r²SCAN+rVV10", "starting_structure": "a calculated one from the Alexandria database", "slab": {"atoms": 40, "thickness_A": 10.4, "surface_cell": {"a": 7.38, "b": 13.42, "gamma": 90.0}}}, "ground_state": {"method": "r²SCAN+rVV10", "program": "dft", "energy_above_hull_meV_per_atom": 22, "magnetic_order": "none"}, "notes_on_the_results": {"notes": ["Relaxing forms new Pt–P bonds of 2.27 Å in place of severed ones.", "It moves Pt atoms by up to 1.4 Å, so the values are of a face that has rearranged, and may no longer end as it was cut.", "Another cut of this face gives 0.97 J/m²."]}, "run_times": {"this_property": ["The learned potential PET-OMat, first guess at the structure, which DFT may not use (8 atoms): 13 s on 4 vCPUs (AMD EPYC).", "The learned potential PET-OMat, screening and relaxations of candidate slabs, 3 runs (at most 112 atoms): from 42 s (1 face) to 7.2 min (12 faces) on 16 vCPUs, summing to 8.6 min.", "r²SCAN+rVV10 relaxation in a fixed cell, 5 runs (cell with vacuum): from 38 s (16 atoms, 49 k-points, 7 steps) to 2.9 min (48 atoms, 20 k-points, 8 steps) on 16 vCPUs (Intel Xeon), summing to 8.7 min.", "r²SCAN+rVV10 single point, 9 runs: from 23 s (16 atoms, 121 k-points, cell with vacuum) to 3.0 min (48 atoms, 42 k-points, cell with vacuum) on 16 vCPUs (Intel Xeon), summing to 14 min.", "Together these used 8.3 vCPU-hours.", "These runs were for 5 cuts of its faces together."]}}